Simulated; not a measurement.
{"formula": "BaMgSnSb2", "space_group": "Cmc2_1", "property": "Bader charges", "method": {"name": "r²SCAN+rVV10, with Bader's analysis of the density", "program": "our DFT code", "known_error": "In our tests on over 100 crystals, our DFT code's and VASP's mean charges of an element differed by 0.01 e in the median, and by about 0.3 e at most, in perchlorates, where our DFT code's match a calculation with all the electrons."}, "notes": ["Sites are numbered by element in the order of the structure's list, and are given only where an element's atoms differ by 0.05 e or more.", "A Bader charge is not an oxidation state: in a salt it's usually smaller, and in an alloy it also counts how the atoms share the space.", "Our own script averages the atoms' charges, and gives any maximum of the density on a bond between two like atoms of a non-metal or metalloid to those atoms.", "Electrons between the atoms, as in an electride, count as an atom's unless the density has a maximum there.", "The values leave out spin–orbit coupling."], "structure": {"cell": {"a": 4.845, "b": 18.042, "c": 7.518}, "sites": [["Ba", "4a", 0, 0.186, 0], ["Mg", "4a", 0, 0.4005, 0.1082], ["Sn", "4a", 0, 0.0266, 0.3012], ["Sb", "4a", 0, 0.1722, 0.5026], ["Sb", "4a", 0, 0.4515, 0.4742]], "relaxed_in": "r²SCAN+rVV10", "starting_structure": "a calculated one from the Open Quantum Materials Database"}, "values": {"mean_charges_e": {"Ba": 1.31, "Mg": 1.53, "Sn": 0.23, "Sb": -1.54}, "charges_of_unlike_sites_e": {"Sb1": -1.75, "Sb2": -1.32}, "mean_basin_volumes_Å3": {"Ba": 30.3, "Mg": 8.0, "Sn": 28.8, "Sb": 48.6}}, "ground_state": {"method": "r²SCAN+rVV10", "program": "our DFT code", "energy_above_hull_meV_per_atom": 78, "magnetic_order": "none"}, "run_times": {"this_property": ["Our DFT code, r²SCAN+rVV10 single point with Bader charges (10 atoms, 320 k-points): 25 s on 16 vCPUs (AMD EPYC)."]}}